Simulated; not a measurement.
{"formula": "ScFeGe", "space_group": "I4/mmm", "property": "magnetic moments under pressure", "method": {"name": "r²SCAN, from cells of slightly less and more volume with the shape and atoms relaxed, at 0 K", "program": "dft", "known_error": "In our tests of r²SCAN on three strongly magnetic metals, the net moment's fall with pressure was within 12% of the measured one in two of them, but three times too small in YFe₂, and in 29 crystals whose d ln m/d ln V was 1 or more, another meta-GGA found no magnetic order in half, and typically differed by a factor of two in the rest."}, "notes": ["The remaining notes are on the crystal's structure and ground state.", "r²SCAN puts the magnetic metals Cr, Fe and Co too low in energy beside many of their compounds, so one that has been made can seem unstable, most of all where that element is among its competing phases.", "r²SCAN can give a metal moments that are too large, or that the real one lacks, and can choose the wrong order."], "caution": "The crystal's structure or ground state is in some doubt; see the notes after the results.", "values": {"log_moment_slope_with_log_volume": 0.78, "hydrostatic_bulk_modulus_GPa": 106}, "structure": {"cell": {"a": 3.776, "c": 13.909}, "sites": [["Sc", "4e", 0, 0, 0.1698], ["Fe", "4c", 0, 0.5, 0], ["Ge", "4e", 0, 0, 0.3753]], "relaxed_in": "r²SCAN", "starting_structure": "a calculated one from the Open Quantum Materials Database"}, "ground_state": {"method": "r²SCAN", "program": "dft", "energy_above_hull_meV_per_atom": 45, "magnetic_order": "antiferromagnetic", "kind_of_order_is_decided_in_this_method": false}, "notes_on_the_results": {"notes": ["With 2% less and more volume (steps of 0.02 in ln V), and the shape and atoms relaxed, in the same magnetic order, the pressure changes by +2.20 and −2.02 GPa, which is a bulk modulus of 106 GPa. Each 1% of volume changes a by 0.32% and c by 0.36%.", "The integral of the spin density's size, which is 1.07 μB per atom, changes by −1.61% when squeezed and by +1.51% when stretched, so d ln m/d ln V is 0.78.", "The remaining notes are on the crystal's structure and ground state.", "Another structure of this formula, one built by analogy with a form of ScNiGe, in space group Pnma, lies 32 meV per atom below the crystal.", "Another structure of this formula, one from the Materials Project in space group P-62m, lies 22 meV per atom below the crystal.", "The magnetic order is undecided, since the lowest states are too close to rank with confidence."]}, "run_times": {"this_property": ["r²SCAN relaxation in a fixed cell, 7 runs (12 atoms, 486 k-points, spin-polarised): from 22 s to 60 s (both of those: 3 steps) on 16 vCPUs, summing to 3.5 min."]}}